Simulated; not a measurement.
{"formula": "Au7Al3", "space_group": "P6_3mc", "property": "orbital make-up of the electronic states", "method": {"name": "r²SCAN, with Löwdin's projections of the states", "program": "our DFT code", "known_error": "In our tests on 61 crystals, our DFT code and VASP agreed within 0.05 eV on a centre and 1 point on a share nine times in ten, but another choice of orbitals often changes a share by 10 to 60% of itself, and typically moves a centre by 0.1 eV, or by 0.3 for an early metal's d and 0.7 for a metal's p."}, "notes": ["Our DFT code projects the states on free atoms' orbitals, made orthogonal by Löwdin's method, and our own script averages over energy, so counts and shares are approximate.", "A shell's centre is the mean energy of the middle 80% of its filled states, over all its element's atoms, and its marks are the means around their 10% and 90% points. Its count includes its share of the bonds, so a formally empty shell has one too.", "Energies are from the Fermi level, and states are counted down to −12 eV, or −17 for Al 3p. A shell may have gaps between its marks, so its centre is a mean and needn't be a level. Weight in a distant band can pull a mark far out, and the centre too.", "Densities of states are of both spins, and are converged to about 5%, except beside narrow peaks and in dips. Those at the Fermi level are averaged over about 0.1 eV, so beside a steep edge they take in its tail.", "The rest of the states lies in shells that aren't named, such as most elements' outer s, or in no orbital, as between the atoms. Most metals' empty p shells aren't projected on, so their neighbours' counts and shares take in part of that weight.", "These states are calculated without spin–orbit coupling, which would split Au 5d."], "structure": {"cell": {"a": 8.333, "c": 5.873}, "sites": [["Au", "2b", "1/3", "2/3", 0], ["Au", "6c", 0.1114, 0.8886, 0.3144], ["Au", "6c", 0.4669, 0.5331, 0.362], ["Al", "6c", 0.2058, 0.7942, 0.6925]], "relaxed_in": "r²SCAN", "starting_structure": "a calculated one from the Alexandria database"}, "values": {"filled_shells": {"Au 5d": {"electrons_per_atom": 9.7, "centre_eV": -5.01, "lower_mark_eV": -6.7, "upper_mark_eV": -3.3}, "Al 3p": {"electrons_per_atom": 2.4, "centre_eV": -4.39, "lower_mark_eV": -8.0, "upper_mark_eV": -0.7}}, "states_at_the_fermi_level_per_eV_per_atom": 0.3, "mean_states_per_eV_per_atom_in_ranges_from_the_fermi_level": {"−1.5 to 0 eV": 0.3, "−0.3 to 0 eV": 0.25, "0 to 0.3 eV": 0.29, "0 to 1.5 eV": 0.25}, "shares_at_the_fermi_level_percent": {"Al 3p": 40, "Au 5d": 21, "the rest": 39}, "states_at_the_fermi_level_per_eV_per_atom_of_its_element": {"Au 5d": 0.091, "Al 3p": 0.41}}, "ground_state": {"method": "r²SCAN", "program": "our DFT code", "energy_above_hull_meV_per_atom": 21, "magnetic_order": "none"}, "notes_on_the_results": {"notes": ["Within 1.5 eV of the Fermi level the density of states, per eV and atom and averaged over about 0.1 eV, is highest (0.36) at −0.80 eV. Within 1.5 eV of the Fermi level it is lowest (0.22) at +1.20 eV."]}, "run_times": {"this_property": ["Our DFT code, r²SCAN single point with density of states (20 atoms, 150 k-points, 891-point k-mesh for the density of states): 41 s on 16 vCPUs (AMD EPYC)."]}}